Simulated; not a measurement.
{"formula": "Ag3SbS4", "space_group": "Pmn2_1", "property": "quasiparticle band gap", "method": {"name": "G₀W₀ from r²SCAN with the DFT code's correction for the incomplete basis, without phonons or spin–orbit coupling, but for the values that name the coupling", "program": "The DFT code, with the basis correction from", "known_error": "In our tests on 29 compounds of Ag, G₀W₀ from r²SCAN with the basis correction and the self-energy's diagonal alone missed 16 measured band gaps by 0.2 eV on average (by 7% in the median) and by 0.4 at worst, and was too wide in 4 and too narrow in 12. It lay from 0.27 eV below to 0.70 eV above the 13 measured optical gaps, which excitons can lower, and differed from them by 9% in the median. Spin–orbit coupling was included in those tests."}, "notes": ["For the gap with spin–orbit coupling, each band edge is moved as the coupling moves it in r²SCAN."], "values": {"band_gap_eV": 1.33, "gap_type": "direct", "valence_top_at": "Γ", "conduction_bottom_at": "Γ", "least_direct_gap_eV": 1.33, "numerical_error_eV": 0.25, "quasiparticle_weight_at_valence_top": 0.73, "quasiparticle_weight_at_conduction_bottom": 0.76, "gap_between_the_same_states_in_r²SCAN_eV": 0.52, "gap_between_the_same_states_with_bare_exchange_eV": 6.9, "band_gap_with_spin_orbit_eV": 1.31, "least_direct_gap_with_spin_orbit_eV": 1.31}, "structure": {"cell": {"a": 8.063, "b": 7.106, "c": 6.762}, "sites": [["Ag", "2a", 0, 0.1532, 0], ["Ag", "4b", 0.2424, 0.3209, 0.4792], ["Sb", "2a", 0, 0.8233, 0.4928], ["S", "2a", 0, 0.1339, 0.6206], ["S", "2a", 0, 0.8206, 0.1428], ["S", "4b", 0.2404, 0.6618, 0.6065]], "relaxed_in": "r²SCAN", "starting_structure": "a calculated one from the Open Quantum Materials Database"}, "ground_state": {"method": "r²SCAN", "program": "dft", "energy_above_hull_meV_per_atom": 9, "band_gap_eV": 0.52, "band_gap_with_spin_orbit_eV": 0.51, "magnetic_order": "none"}, "notes_on_the_results": {"notes": ["On 64 k-points, with the screening and the empty bands cut off at 100 eV, G₀W₀'s gap is an unconverged 0.98 eV between the final edge states. Extrapolating the mesh, from 32 and 64 points, changes that by +0.06 eV. The DFT code's own correction for the incomplete basis, taken from two further runs on 32 k-points, one without it and one with it and with the program's own choice of bands and screening cutoff, changes it by +0.29 eV. The numerical error is about ±0.25 eV, mostly from the basis. The basis's share of that error isn't measured for this crystal, but is taken as 40% of the correction, and at least 0.25 eV.", "The compact d levels of Ag converge very slowly with the basis in GW, so where they form a band edge, the gap rests on the DFT code's correction for that basis, and may be off by a few tenths of an eV.", "Spin–orbit coupling changes r²SCAN's gap by under 0.02 eV.", "As is usual, this G₀W₀ takes only the self-energy's diagonal, and linearises the quasiparticle equation. The weights Z are from the runs without the basis correction.", "The DFT code gives the quasiparticle levels and their correction for the basis, and our own scripts extrapolate them in k-points and interpolate them onto a denser mesh of k-points."]}, "run_times": {"this_property": ["G₀W₀@r²SCAN quasiparticle energies with their ground state, 2 runs (16 atoms, 976 bands, 100 eV screening cutoff): 37 s (16 k-points) and 1.9 min (32 k-points) on 16 vCPUs (AMD EPYC).", "G₀W₀@r²SCAN quasiparticle energies with their ground state (16 atoms, 64 k-points, 976 bands, 100 eV screening cutoff): 2.3 min on 60 vCPUs (Intel Xeon).", "r²SCAN single point with band energies, 2 runs (16 atoms, 72 k-points): 39 s (bands at 11 k-points) and 51 s (bands at 7 k-points) on 4 vCPUs (Intel Xeon).", "G₀W₀@r²SCAN quasiparticle energies without the basis correction, with their ground state (16 atoms, 32 k-points, 976 bands, 100 eV screening cutoff): 4.7 min on 4 vCPUs (Intel Xeon).", "G₀W₀@r²SCAN quasiparticle energies with the basis correction, with their ground state (16 atoms, 32 k-points, 581 bands, 100 eV screening cutoff): 3.7 min on 4 vCPUs (Intel Xeon).", "r²SCAN+SOC single point with band energies (16 atoms, 48 k-points, with a search for the band edges over many further k-points): 4 s on one H100 GPU.", "Together these used 3.6 vCPU-hours and 4 s of an H100."]}}